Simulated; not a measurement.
{"formula": "CsCuInCl6", "space_group": "C2", "property": "magnetic ground state among collinear orders", "method": {"name": "r²SCAN+U+rVV10 (U = 3 eV on Cu)", "program": "dft", "known_error": "It can choose the wrong order, or give one to a crystal that really has none, and on three antiferromagnets of divalent Cu in our tests, r²SCAN with a U made the strongest coupling 1.3 to 1.9 times the measured one. Its competing phases and elements may have used any of our builds. Put on one zero, their energies agreed within 0.13 meV per atom in nine of ten, but about one magnetic run in fifty ended in another state."}, "notes": ["The moments are spins alone, and a site's is that within a sphere whose radius is about 0.4 of its atom's shortest bond.", "A label such as Cl1 counts that element's sites, in the structure's order.", "In our tests on five chlorides and bromides, the gap in r²SCAN with a U was up to 1.5 eV too narrow."], "caution": "Some of these results are doubtful; see the notes after them.", "values": {"magnetic_order": "ferromagnetic", "kind_of_order_is_decided_in_this_method": false, "net_moment_μB_per_formula_unit": 1.0, "magnetisation_T": 0.042, "site_moments_μB": {"Cu": 0.61, "Cl1": 0.08, "Cl3": 0.07}, "list_of_orders": [{"order": "spins opposed in none of the Cu–Cu pairs at 6.28 Å and all at 7.79 Å", "energy_meV_per_magnetic_atom": -0.1}, {"order": "spins opposed in half of the Cu–Cu pairs at 6.28 Å and none at 7.79 Å", "energy_meV_per_magnetic_atom": -0.1}, {"order": "spins opposed in half of the Cu–Cu pairs at 6.28 Å and all at 7.79 Å", "energy_meV_per_magnetic_atom": 0.0}, {"order": "parallel spins", "energy_meV_per_magnetic_atom": 0}, {"order": "spins opposed in all of the Cu–Cu pairs at 6.28 Å and all at 7.79 Å", "energy_meV_per_magnetic_atom": 0.1}]}, "structure": {"cell": {"a": 6.701, "b": 10.629, "c": 7.786, "beta": 94.84}, "sites": [["Cs", "2a", 0, 0, 0], ["Cu", "2b", 0, 0.7, 0.5], ["In", "2b", 0, 0.3547, 0.5], ["Cl", "4c", 0.1296, 0.5444, 0.681], ["Cl", "4c", 0.1805, 0.2165, 0.7123], ["Cl", "4c", 0.1812, 0.8505, 0.6608]], "relaxed_in": "r²SCAN+U+rVV10 (U = 3 eV on Cu)", "starting_structure": "a calculated one from the Alexandria database"}, "ground_state": {"method": "r²SCAN+U+rVV10", "program": "dft", "energy_above_hull_meV_per_atom": 51}, "notes_on_the_results": {"notes": ["By their coarse meshes of k-points, the list's energies can be several meV off.", "The lowest orders that were compared lie within 1 meV per magnetic atom of each other, so in this method the crystal would order only below about 10 K, if at all, unless other pairs of spins couple more strongly.", "The magnetic order is undecided, since the lowest states are too close to rank with confidence. One of them has opposed spins and no net moment, and the values are for another.", "No state is clearly lower than this one, of those found from seven collinear starts. The list's distances and energies, per Cu, are from rougher runs with fewer k-points, on the structure relaxed from parallel spins. With the full k-points, and relaxed only where that promised a gain, the best other state lies 0.1 meV per Cu lower. That is so slight that parallel spins are shown by convention. In the rougher runs, an opposed order at −0.1 meV per Cu has a gap in r²SCAN+U+rVV10 that is 0.10 eV wider than parallel spins'. The list leaves out further states, from +0.2 up.", "The electrons with a U may settle in several states, and this is the lowest that a search found in this cell."]}}